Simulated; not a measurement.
{"compound": "Ti(C14H18Si2)(NEt2)2", "formula": "C22H38N2Si2Ti", "g_per_mol": 434.6, "ligands_with_charges_guessed_from_their_bond_lengths": {"C14H18Si2": "C[Si]1(C)c2ccc[c-]2[Si](C)(C)c2ccc[c-]21, bound by 10 C in the start", "NEt2": "CC[N-]CC, bound by 1 N in the start"}, "crystal": "This packing is hypothetical. The start is the measured structure of Zr(C14H18Si2)(NEt2)2 (at 243 K, Peckham et al., 2001, doi:10.1021/om001023p; COD 4077258), with its Zr replaced by Ti. A real crystal of the compound, if there is one, may pack or join in another way, which would probably make it less volatile. As it's used here, it's in P2_1/c and is made of molecules, with 4 C22H38N2Si2Ti in a primitive cell.", "method": "Plane-wave PAW DFT in VASP 6.6.1, at 520 eV, without spin–orbit coupling. rev-vdW-DF2 relaxed the crystal, with its cell and in its starting symmetry unless a mode at Γ proved clearly unstable, and the free molecule. r²SCAN-D4, r²SCAN+rVV10 and, in all but the dearest crystals, PBE0-D4 are single points on those structures. The compound is taken to stay this crystal and to evaporate whole: melting, other crystal forms, the loss of a ligand and decomposition weren't calculated, so a value doesn't show that it can be sublimed. Each molecule is in a cube that keeps it over 9 Å from its images, with a dipole correction. The crystal's k-mesh is 2×2×1 for its energies, in a primitive cell of 7.8×9.0×31.8 Å, and repeats over at least 10.5 Å for its relaxation. PBE0's exact exchange is cut off at 7 Å in both phases. No larger or smaller molecule was tried in the vapour. Its vibrations weren't calculated, so it has no vapour pressure, and the crystal's stability is untested.", "known_errors": ["In a check against measurements, rev-vdW-DF2 met our marks for enthalpies and temperatures, but missed our mark for changes between like compounds. They're mostly halides, carbonyls, cyclopentadienyls and β-diketonates, with no amide or alkoxide. Some vibrations, single points and gases' shapes were redone after its first scores.", "On 69 measured crystals the enthalpy's mean error was 13% in rev-vdW-DF2, 13% in r²SCAN-D4, 19% in r²SCAN+rVV10 and 11% in PBE0-D4, with biases of +8%, +3%, +17% and +3%. Part of that is the measurements', as two of one compound differ by 13% on average, in the 39 that have several. In rev-vdW-DF2 the change between 92 like pairs was off by 14 kJ/mol (81% of its mean size), with the right sign in 40 of the 53 changes of 10 kJ/mol or more.", "On 29, the kelvins at which a measured pressure is reached were off by 8%, 12%, 8% and 12%, in that order of methods, and the pressures by a mean 1.0, 1.6, 1.0 and 1.7 powers of ten. For the 16 metal-organics, hypothetical packings included, log10 of the calculated pressure over the measured one averaged +1.2, +1.9, +0.1 and +2.4, and 9 M(acac)3's entropies of sublimation were 12 to 20% too high, which r²SCAN+rVV10's high enthalpies offset.", "Hypothetical packings were off by 24% in 25 enthalpies and 15% in 6 temperatures, in rev-vdW-DF2. The worst temperature, ZrBr4's, was off by -44%.", "A second DFT program, our DFT code, repeated 44 early crystals' static energies on the same structures. It differed by a mean 1.5% in r²SCAN+rVV10, but was always lower in rev-vdW-DF2: by 4 to 7% for compounds with carbon, and by up to 18% for halides.", "In small crystals, 680 eV (six tested) or finer grids (five) moved the static energies by 0.6% at most. Another 3 Å on the least vacuum and the mesh's least repeat (eleven) moved them by up to 0.3%, or 2% in SbI3. A larger cell for the vibrations moved six crystals' entropies by up to 1.6%, and their lowest optical modes by up to 7%, but in 39 whose first cell had forces of over 0.04 eV/Å it moved the entropy by up to 6%, and in 17 of those a low mode by 10 to 58%. ", "For a random 30 early molecules of over 35 atoms, a longer search of the gas's shapes, from another seed, gained at most 0.6 kJ/mol (0.3% of the static energy). "], "spin": {"net_unpaired_electrons": "0", "about": "The lowest that was found in r²SCAN, for the molecule in its starting shape. It's held in both phases, with the crystal's molecules parallel.", "others_in_kJ_per_mol_above_it": {"2": 157}}, "sublimation": [{"change": "Ti(C14H18Si2)(NEt2)2, crystal → Ti(C14H18Si2)(NEt2)2, gas", "static_energy_kJ_per_mol": {"rev-vdW-DF2": 120.0, "r²SCAN-D4": 97.8, "r²SCAN+rVV10": 123.1, "PBE0-D4": 89.3, "range": "33.8 kJ/mol, 31% of their mean size"}, "enthalpy_at_298_K_kJ_per_mol_guessed_as_2RT_less": {"rev-vdW-DF2": 115.1, "r²SCAN-D4": 92.9, "r²SCAN+rVV10": 118.1, "PBE0-D4": 84.4, "range": "33.7 kJ/mol, 33% of their mean size"}}], "parts_of_the_first_static_energy_kJ_per_mol": {"parting_the_rigid_molecules_in_rev-vdW-DF2": 154.5, "their_relaxing_in_the_gas_in_rev-vdW-DF2": -34.4, "the_D4_term_of_r²SCAN-D4": 92.7, "the_D4_term_of_PBE0-D4": 147.6}, "in_rev-vdW-DF2": {"mean_bonds_Å": {"relaxed_crystal": {"Ti–N": 2.001, "Ti–C": 2.518}, "gas": {"Ti–N": 1.932, "Ti–C": 2.764}}, "crystal": {"density_g_per_cm3": 1.282, "short_contacts_between_molecules_Å": {"H···H": 2.09, "C···H": 2.7, "Si···H": 3.19}, "space_group": "P2_1/c", "hall_symbol": "-P 2ybc", "cell_Å_and_degrees": [7.829, 9.047, 31.814, 90.0, 92.208, 90.0], "fractional_sites": "Ti 0.1123 0.1877 0.8820; Si 0.8461 0.4274 0.8421; Si 0.9064 0.0739 0.7983; N 0.1983 0.2998 0.9329; N 0.2619 0.0111 0.8921; C 0.1076 0.2560 0.0065; C 0.4573 0.4687 0.9337; C 0.3553 0.8973 0.9625; C 0.4416 0.8262 0.8528; C 0.1168 0.3632 0.9693; C 0.3848 0.3119 0.9395; C 0.2211 0.9085 0.9262; C 0.4301 0.9741 0.8761; C 0.8850 0.5839 0.8799; C 0.6917 0.4914 0.7992; C 0.7305 0.0970 0.7570; C 0.0008 0.8848 0.7933; C 0.3387 0.2899 0.8360; C 0.8486 0.0857 0.9258; C 0.2175 0.4018 0.8431; C 0.8101 0.2339 0.9151; C 0.2541 0.1770 0.8120; C 0.8676 0.0070 0.8879; C 0.0566 0.3582 0.8247; C 0.8042 0.2502 0.8706; C 0.0804 0.2159 0.8045; C 0.8405 0.1052 0.8534; H 0.0416 0.3072 0.0328; H 0.2362 0.2228 0.0184; H 0.0376 0.1553 0.9969; H 0.5830 0.4806 0.9503; H 0.3731 0.5539 0.9465; H 0.4746 0.4943 0.9003; H 0.3033 0.8308 0.9881; H 0.3872 0.0078 0.9750; H 0.4746 0.8436 0.9533; H 0.5740 0.8088 0.8431; H 0.3572 0.8236 0.8242; H 0.4076 0.7318 0.8727; H 0.9877 0.4029 0.9607; H 0.1875 0.4634 0.9803; H 0.4491 0.2349 0.9186; H 0.4207 0.2743 0.9719; H 0.1966 0.7956 0.9134; H 0.1017 0.9438 0.9399; H 0.5262 0.9728 0.9025; H 0.4741 0.0617 0.8554; H 0.7668 0.6228 0.8940; H 0.9398 0.6772 0.8627; H 0.9774 0.5523 0.9053; H 0.6570 0.4056 0.7760; H 0.7496 0.5841 0.7822; H 0.5723 0.5322 0.8124; H 0.6452 0.1909 0.7626; H 0.6517 0.9957 0.7568; H 0.7818 0.1081 0.7254; H 0.8987 0.8011 0.7904; H 0.0845 0.8589 0.8210; H 0.0757 0.8758 0.7649; H 0.4725 0.2900 0.8468; H 0.8588 0.0401 0.9574; H 0.2403 0.5029 0.8610; H 0.7865 0.3218 0.9374; H 0.3120 0.0741 0.8019; H 0.8990 0.8903 0.8856"}, "gas": {"Ti(C14H18Si2)(NEt2)2": {"search": "The learned potential OrbMol-v2 relaxed 56 shaken starts, with any groups turned, and no other isomer tried. DFT relaxed the shape that it has in the crystal's start, and the potential's lowest. The first ended lower, by 24.8 kJ/mol.", "ligand_atoms_at_bonding_distance": "Ti has 7 C and 2 N", "dipole_D": 2.41, "structure_Å": "Ti -0.592 0.149 -0.100; Si 2.006 0.676 -1.592; Si 1.904 0.820 1.856; N -1.702 -0.525 -1.563; N -1.730 -0.376 1.340; C -1.658 -2.689 -2.803; C -3.553 0.862 -2.581; C -2.747 -2.683 1.066; C -2.644 -0.125 3.674; C -1.242 -1.213 -2.767; C -3.135 -0.227 -1.583; C -1.513 -1.820 1.341; C -2.804 0.131 2.172; C 1.580 0.703 -3.425; C 3.867 0.938 -1.488; C 3.644 1.522 2.042; C 1.221 0.576 3.589; C -1.270 2.482 -0.073; C 1.689 -2.969 0.233; C -0.396 2.255 -1.166; C 1.453 -2.218 -0.923; C -0.530 2.274 1.120; C 1.833 -2.076 1.320; C 0.884 1.864 -0.664; C 1.460 -0.821 -0.592; C 0.791 1.881 0.789; C 1.711 -0.747 0.862; H -1.263 -3.174 -3.710; H -2.752 -2.810 -2.812; H -1.259 -3.218 -1.924; H -4.642 1.022 -2.529; H -3.311 0.586 -3.618; H -3.055 1.817 -2.358; H -2.449 -3.741 1.003; H -3.222 -2.402 0.116; H -3.494 -2.595 1.870; H -3.531 0.241 4.213; H -1.761 0.392 4.076; H -2.539 -1.199 3.893; H -0.147 -1.163 -2.807; H -1.605 -0.707 -3.686; H -3.439 0.084 -0.571; H -3.714 -1.148 -1.806; H -1.016 -2.140 2.280; H -0.753 -2.054 0.558; H -3.768 -0.309 1.842; H -2.893 1.214 1.991; H 1.950 -0.203 -3.929; H 2.091 1.565 -3.886; H 0.506 0.794 -3.635; H 4.286 0.609 -0.529; H 4.136 1.994 -1.649; H 4.348 0.344 -2.283; H 4.013 1.999 1.125; H 4.358 0.734 2.334; H 3.640 2.285 2.839; H 1.932 -0.011 4.193; H 0.267 0.033 3.564; H 1.069 1.538 4.105; H -2.318 2.776 -0.137; H 1.721 -4.058 0.291; H -0.675 2.316 -2.217; H 1.289 -2.629 -1.919; H -0.929 2.342 2.132; H 2.003 -2.371 2.358"}}}, "notes_on_the_results": {"doubts": ["In the gas Ti–C is over 6% from the crystal's length, so the molecule's own bonding changes as it leaves."]}, "run_times": ["r²SCAN single point on a molecule, to choose its spin, in VASP, 2 runs (65 atoms): 110 to 185 s each on 16 vCPUs (AMD EPYC, Intel Xeon).", "rev-vdW-DF2 relaxation of a crystal and its cell in VASP (260 atoms): 5,856 s on 32 vCPUs (Intel Xeon).", "single points on a crystal, up to r²SCAN+rVV10, in VASP (260 atoms): 780 s on 32 vCPUs (Intel Xeon).", "single points on a crystal, up to PBE0, in VASP (260 atoms): 4,141 s on 32 vCPUs (AMD EPYC).", "rev-vdW-DF2 single point on a molecule in its crystal's shape, in VASP (65 atoms): 235 s on 16 vCPUs (AMD EPYC).", "a search of a molecule's shapes, with the learned potential OrbMol-v2 (65 atoms): 921 s on 8 vCPUs (AMD EPYC).", "rev-vdW-DF2 relaxation of a molecule in VASP, 2 runs (65 atoms): 1,738 to 5,261 s each on 16 vCPUs (AMD EPYC).", "single points on a molecule, up to r²SCAN+rVV10, in VASP (65 atoms): 1,078 s on 16 vCPUs (AMD EPYC).", "single points on a molecule, up to PBE0, in VASP (65 atoms): 961 s on 16 vCPUs (AMD EPYC)."]}